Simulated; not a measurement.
{"formula": "Tl3Cd2PaSe6", "space_group": "C2/m", "property": "Bader charges", "method": {"name": "r²SCAN+rVV10, with Bader's analysis of the density", "program": "our DFT code", "known_error": "In our tests on over 100 crystals, our DFT code's and VASP's mean charges of an element differed by 0.01 e in the median, and by about 0.3 e at most, in perchlorates, where our DFT code's match a calculation with all the electrons."}, "notes": ["A Bader charge is not an oxidation state: in a salt it's usually smaller, and in an alloy it also counts how the atoms share the space.", "Our own script averages the atoms' charges, and gives any maximum of the density on a bond between two like atoms of a non-metal or metalloid to those atoms.", "The values leave out spin–orbit coupling.", "The remaining notes are on the crystal's structure and ground state.", "Few compounds of Pa have been made, so a missing competing phase is likelier than usual.", "The gap in r²SCAN+rVV10 is typically 20 to 30% too narrow, by our tests.", "With spin–orbit coupling a gap in r²SCAN+rVV10 is usually too narrow, so it needn't be nearer the real one than the gap without."], "structure": {"cell": {"a": 6.98, "b": 12.127, "c": 8.098, "beta": 106.48}, "sites": [["Tl", "2a", 0, 0, 0], ["Tl", "4g", 0, 0.3318, 0], ["Cd", "4h", 0, 0.1662, 0.5], ["Pa", "2d", 0, 0.5, 0.5], ["Se", "4i", 0.2448, 0, 0.7105], ["Se", "8j", 0.2326, 0.3372, 0.706]], "relaxed_in": "r²SCAN+rVV10", "starting_structure": "a calculated one from the Alexandria database"}, "values": {"mean_charges_e": {"Tl": 0.55, "Cd": 0.89, "Pa": 2.17, "Se": -0.94}, "mean_basin_volumes_Å3": {"Tl": 29.6, "Cd": 18.1, "Pa": 20.0, "Se": 30.6}}, "ground_state": {"method": "r²SCAN+rVV10", "program": "our DFT code", "energy_above_hull_meV_per_atom": 0, "magnetic_order": "none"}, "run_times": {"this_property": ["Our DFT code, r²SCAN+rVV10 single point with Bader charges (12 atoms, 108 k-points): 19 s on 16 vCPUs (Intel Xeon)."]}}